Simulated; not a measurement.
{"property": "binding of a point defect to a dislocation", "host": "AlN", "host_structure": "wurtzite", "dislocation": "threading screw (c-type) dislocation", "burgers_vector": "[0001], 4.98 Å long", "line": "[0001]", "form": "a bonding from a further search", "defect": "interstitial Mg", "series": ["Interstitials at the threading screw (c-type) dislocation in AlN, by defect", "Interstitial Mg at the dislocations of AlN, by dislocation"], "definition": "The defect's energy in the perfect crystal less that at its best place found at the core, each over the same cell without it, so that a positive value means attraction. The defect is defined by the atoms added and removed, and may take any shape. The main value has the Fermi level at the middle of each method's own gap, and on each side the charge that HSE06 makes stable there, among those found. The cores' own bands keep their filling.", "cell": "A periodic cell of 672 atoms, 10.0 Å long along the line, has two straight dislocations of opposite sign. Each lies 19 Å from the nearest other, and the cell was strained to cancel its mean stress, except along the line. One dislocation takes the defect.", "method": "Plane-wave PAW DFT in our DFT code, at 0 K, with no vibrations or spin–orbit coupling. Every run has a cutoff of 330 eV (the middle of its fade, and below the program's default for many elements) and Gaussian smearing of 0.01 eV. r²SCAN relaxed the structures, at its own lattice. The values in HSE06 and a dielectric-dependent r²SCAN hybrid (23.6% exact exchange, which is 1/ε∞ in r²SCAN) are single points on those. Each supercell's energy follows our DFT code's search for lower electronic states, magnetic ones included. The reference is a perfect supercell of 672 atoms with the same length along the line. Forces are under 0.02 eV/Å, at the k-point (¼, ¼, ¼). Charged cells have Kumagai and Oba's correction, with r²SCAN's static permittivity (a mean of 8.2), and the two cells are aligned by the potential at the atoms farthest from the cores. A charge counts only where our own test finds its carriers bound to the defect, and not spread through the cell or along a core. A carrier that only a hybrid's own relaxation would trap is missed.", "search": "At the core the learned potential PET-MAD made 96 relaxations, from unlike hollows and other places and from random leaps. At each charge of the main search another learned potential relaxed 76 starts. In 312 more in all, the interstitial had changed places with a near atom. DFT relaxed 31 structures: the lowest of those, and at other charges its own lowest and some with a bond opened. The perfect crystal was searched likewise, with 28 in DFT.", "known_errors": "This kind of calculation missed its small check against measurements. In Si, r²SCAN binds neutral O 44% and neutral B 90% more strongly than measured, and neutral Au 53% more weakly, though measurements average over sites. A weaker check of sites, mostly against images of nitride alloys, passed with 9 of 10: in eight cases in GaN, AlN and diamond (four from one experiment) r²SCAN puts the solute on the observed side of the core, as its size alone would, and in GaN it picks the dislocation that gathers more Al, but not the one that gathers more Mg. Binding energies in other hosts, and the charge levels, are unchecked. In 15 repeats, a cell with 1.8 times the atoms changed r²SCAN's binding by 0.025 eV (3%) on average, and by up to 0.08 eV (20%) for a charged dopant in GaAs. In 5, a longer line changed it by 0.016 eV (1%) on average. In 29 random cases, two searches from different seeds, one twice as wide and neither with exchanges of atoms, gave main values within 0.05 eV in 25. For a vacancy and an interstitial in SiC they differed by 0.6 and 0.7 eV (19 and 66%). In 6 cases the energy at some charge differed by over 0.1 eV, so the other charges and the levels are less sure. On 67 bindings in 14 semiconductors, r²SCAN in VASP differed by 0.024 eV (2%) on average, and at most by 0.18 eV (43%), for Cu in InP. That leaves out five in which VASP ended in another spin state, and those in which it gave no value. In 58 tests of r²SCAN, PBEsol and RPBE on small cells, these settings gave forces within 0.5% of those at 600 eV with the default cores.", "doubts": ["Some of these results are doubtful; see the notes after them."], "charge": {"at_the_core": 0, "in_the_perfect_crystal": 2}, "binding_energy_eV": {"r²SCAN": 6.34, "HSE06": 5.85, "dielectric-dependent r²SCAN hybrid": 6.1}, "agreement": "All find attraction. They span 0.49 eV, or 8% of their mean size.", "by_charge": {"+2": {"r²SCAN at the core": "4 N at 1.98–2.40 Å, 0.0 μB", "r²SCAN in the perfect crystal": "6 N + 3 Al at 2.01–2.28 Å, 0.0 μB", "binding_eV": {"r²SCAN": 4.37, "HSE06": 4.3}}, "+1": {"r²SCAN at the core": "4 N at 1.98–2.34 Å, 1.0 μB", "r²SCAN in the perfect crystal": "5 N + 1 Al at 1.99–2.33 Å, 1.0 μB", "binding_eV": {"r²SCAN": 7.59}}, "0": {"r²SCAN at the core": "4 N at 2.10–2.37 Å, 0.0 μB", "r²SCAN in the perfect crystal": "4 N + 1 Al at 1.95–2.39 Å, 0.0 μB", "binding_eV": {"r²SCAN": 9.7, "HSE06": 9.6}}, "−1": {"r²SCAN at the core": "4 N at 2.12–2.24 Å, 1.0 μB", "r²SCAN in the perfect crystal": "5 N at 2.04–2.36 Å, 1.0 μB", "binding_eV": {"r²SCAN": 11.43, "HSE06": 11.35}}, "−2": {"r²SCAN at the core": "4 N at 2.07–2.18 Å, 0.0 μB, but not stable while the clean core is neutral, so the core itself may hold these carriers", "r²SCAN in the perfect crystal": "5 N at 2.05–2.29 Å, 0.0 μB"}}, "charge_levels": {"about": "Transitions between the charges that count, in eV above the perfect crystal's valence edge, so with no shallow, hydrogen-like ones. HSE06 has only the charges that r²SCAN makes stable, or nearly so, in or near its gap, at the core or in the crystal. The core's are given only within the window in which the clean core stays neutral, as judged by the clean array's bands and by opening or forming a bond to trap two carriers, with like trials of one. Here it's narrowed by a deeper trap, which separate runs found by relaxing a guest's charged form without the guest.", "r²SCAN": {"crystal's_gap": 4.91, "in_the_perfect_crystal": {"+2/0": 4.13, "0/−1": 4.74, "−1/−2": 4.86}, "window": [1.14, 3.24], "at_the_core": {"+2/+1": 1.19, "+1/0": 1.75, "0/−1": 3.01}, "binding_eV_with_the_Fermi_level_at_the_window's_ends": [4.37, 8.15]}, "HSE06": {"crystal's_gap": 5.59, "in_the_perfect_crystal": {"+2/0": 4.67, "0/−2": 5.35}, "window": [1.78, 3.77], "at_the_core": {"+1/0": 2.26, "0/−1": 3.61}, "binding_eV_with_the_Fermi_level_at_the_window's_ends": [4.3, 7.96]}}, "by_place": {"about": "r²SCAN's binding at each unlike place that it relaxed, with the charge +2 there and in the perfect crystal.", "columns": ["x from the core's middle (Å)", "y", "the clean site's volume (% over the crystal's)", "nearest atoms", "binding (eV)"], "rows": [[-0.1, -1.0, 8.2, "4 N at 1.98–2.40 Å", 4.37], [1.2, -1.7, 6.3, "4 N at 2.08–2.49 Å", 4.33], [0.4, 0.6, 9.7, "3 N at 1.92–2.00 Å", 4.23], [-1.4, 1.9, 5.7, "3 N at 2.04–2.06 Å", 4.11], [0.2, 0.6, 9.7, "3 N at 1.96–2.00 Å", 3.92]]}, "structures_in_r²SCAN": {"about": "Of the main states. Atoms are given in Å from the guest, with z along the line, and at the core y normal to {1-100}. The crystal's nearest neighbours are 1.89 Å apart. An interstitial's clean site is the six nearest atoms of the clean cell. A Löwdin charge depends on its basis, and suits only a comparison of the two places.", "clean_core": {"period_ang": 9.96, "in_9.96_ang_of_line": {"rings_of_3_4_5_or_7_atoms": {"4": 4}, "atoms_without_their_four_usual_neighbours": {"Al bonded to 3 N": 4, "N bonded to 3 Al": 4}}, "shortest_and_longest_bonds_ang": {"Al–N": [1.75, 2.12]}, "least_and_greatest_bond_angle_deg": [82, 162]}, "at_the_core": {"ang_from_the_core's_middle": 2.1, "clean_site's_Voronoi_volume_percent_over_the_crystal's": 6.3, "electron's_potential_energy_at_the_clean_site_over_the_far_atoms'_eV": -0.4, "nearest_atoms": "4 N at 2.10–2.37 Å", "host_atoms_that_moved_over_0.3_bonds": 3, "Lowdin_charge_e": 1.66, "moment_added_to_the_cell_muB": 0.0, "atoms": ["Mg 0.00 0.00 0.00", "N 0.33 -1.93 -0.76", "N 1.91 0.97 -0.08", "N 0.50 -0.11 2.10", "N -1.46 0.74 -1.71", "N -2.57 -0.05 0.94", "Al 1.81 0.81 -1.97", "Al -0.92 0.74 2.68", "Al -2.88 -0.10 -1.01", "Al 0.38 -1.94 2.34", "Al -1.25 -2.80 -0.44", "N 0.47 -0.22 -3.15", "Al 0.35 -1.96 -2.61", "Al 1.84 -2.78 -0.02", "N -1.17 -2.79 1.46"]}, "in_the_perfect_crystal": {"nearest_atoms": "6 N + 3 Al at 2.01–2.28 Å", "host_atoms_that_moved_over_0.3_bonds": 0, "Lowdin_charge_e": 1.74, "moment_added_to_the_cell_muB": 0.0, "charge_correction_eV": 0.26, "atoms": ["Mg 0.00 0.00 0.00", "N -1.53 -0.88 0.95", "N 1.53 -0.88 0.95", "N 0.00 1.77 0.95", "N -1.51 0.87 -1.45", "N 1.51 0.87 -1.46", "N 0.00 -1.74 -1.46", "Al 0.00 2.02 -1.07", "Al -1.75 -1.01 -1.07", "Al 1.75 -1.01 -1.07", "Al -1.65 0.95 1.67", "Al 1.65 0.95 1.67", "Al 0.00 -1.90 1.67"]}}, "notes_on_the_results": {"doubts": ["Atoms over two bonds from the defect moved by up to 2.3 Å, so the core has shifted or been rebuilt, and the value holds for one defect in each 10 Å of line."]}, "run_times": ["r²SCAN relaxation of the host alone in the dipole's cell, with a search for lower electronic states, in our DFT code (672 atoms): 553 s on 16 vCPUs (AMD EPYC).", "a search of a defect's sites and shapes, with the learned potential PET-MAD, 2 runs (672 atoms): 384 to 961 s each on 16 vCPUs (AMD EPYC, Intel Xeon).", "r²SCAN relaxation of the defect in the dipole's cell, with a search for lower electronic states, in our DFT code, 31 runs (673 atoms): 24 to 81 s each on one H100.", "relaxations with a learned potential, and not DFT, 19 runs (673 atoms): 11 to 36 s each on one shared H100.", "r²SCAN relaxation of the host after the guest has left, in the dipole's cell, with a search for lower electronic states, in our DFT code, 11 runs (672 atoms): 24 to 49 s each on one H100.", "HSE06 single point of the defect in the dipole's cell, with a search for lower electronic states, in our DFT code, 5 runs (673 atoms): 41 to 45 s each on one H100.", "HSE06 single point of the host alone in the dipole's cell, with a search for lower electronic states, in our DFT code (672 atoms): 37 s on one H200.", "r²SCAN relaxation of carriers that the clean core traps, in the dipole's cell, with a search for lower electronic states, in our DFT code, 11 runs (672 atoms): 645 to 8,561 s each on 16 vCPUs (AMD EPYC, Intel Xeon).", "r²SCAN relaxation of the host after the guest has left, in the dipole's cell, with a search for lower electronic states, in our DFT code, 3 runs (672 atoms): 529 to 1,340 s each on 16 vCPUs (AMD EPYC, Intel Xeon).", "HSE06 single point of carriers that the clean core traps, in the dipole's cell, with a search for lower electronic states, in our DFT code, 4 runs (672 atoms): 1,423 to 1,816 s each on 32 vCPUs (AMD EPYC 9755, Intel Xeon).", "dielectric-dependent r²SCAN hybrid single point of the defect in the dipole's cell, with a search for lower electronic states, in our DFT code (673 atoms): 82 s on one H100.", "dielectric-dependent r²SCAN hybrid single point of the host alone in the dipole's cell, with a search for lower electronic states, in our DFT code (672 atoms): 53 s on one H200.", "r²SCAN relaxation of the host alone in the perfect supercell, with a search for lower electronic states, in our DFT code (672 atoms): 371 s on 16 vCPUs (AMD EPYC).", "r²SCAN relaxation of the defect in the perfect supercell, with a search for lower electronic states, in our DFT code, 28 runs (673 atoms): 24 to 61 s each on one H100.", "HSE06 single point of the defect in the perfect supercell, with a search for lower electronic states, in our DFT code, 4 runs (673 atoms): 41 to 42 s each on one H100.", "HSE06 single point of the host alone in the perfect supercell, with a search for lower electronic states, in our DFT code (672 atoms): 45 s on one H200.", "dielectric-dependent r²SCAN hybrid single point of the defect in the perfect supercell, with a search for lower electronic states, in our DFT code (673 atoms): 53 s on one H100.", "dielectric-dependent r²SCAN hybrid single point of the host alone in the perfect supercell, with a search for lower electronic states, in our DFT code (672 atoms): 54 s on one H200."]}